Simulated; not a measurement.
{"formula": "LaNi2Ir", "space_group": "R3m", "property": "optical response and colour of a metal", "method": {"name": "r²SCAN", "program": "dft", "known_error": "In our tests on 21 metals, its reflectance near 633 nm missed the measured one by 4 percentage points in the median, but by 19 to 28 in copper, TiN and AuAl₂, and in an earlier test by 38 in VN."}, "notes": ["The spectrum is that of independent particles, without local fields or spin–orbit coupling. The free electrons' damping isn't calculated, but taken as 0.1 eV. The transitions between bands are smeared by 0.1 eV, and their lifetimes, which would smooth peaks and dips, are left out.", "A reflectance is a flat surface's at normal incidence, and the colour is that of its mirror reflection in daylight. They and ε are means over polarisations. The film is free-standing and has that mean ε, and the sunlight is AM1.5G. The sphere is far smaller than the wavelength, and a value for a range is a mean over photon energy.", "r²SCAN misplaces the f levels of La, so the transitions from or to them are unreliable.", "The lowest plasmon is taken as the first energy at which ε₁ rises through zero with an ε₂ under 2, or under 5 if that zero is sharp. The strongest peak of energy loss can lie far higher. Over 8 eV ε₁ often grazes zero, so the plasmon can be many eV wide, and another zero could have counted. Its energy hasn't been tested against measurement."], "structure": {"cell": {"a": 4.234, "c": 14.585}, "sites": [["La", "3a", 0, 0, 0], ["Ni", "3a", 0, 0, 0.1814], ["Ni", "3a", 0, 0, 0.4886], ["Ir", "3a", 0, 0, 0.8132]], "relaxed_in": "r²SCAN", "starting_structure": "a calculated one from the Alexandria database"}, "values": {"unscreened_plasma_energy_of_free_electrons_eV": 3.52, "least_unscreened_plasma_energy_over_polarisations_eV": 2.3, "polarisation_of_plasmon_and_onset": "across c", "lowest_plasmon_eV": 9.05, "interband_onset_eV": null, "reflectance_percent": {"450 nm": 51, "550 nm": 55, "633 nm": 60, "650 nm": 61}, "permittivity_at_633_nm": {"ε1": -1.8, "ε2": 20}, "interband_ε2": {"0.5 eV": 34, "0.75 eV": 42, "1 eV": 41, "1.25 eV": 32, "1.5 eV": 25, "2 eV": 19, "3 eV": 16, "5 eV": 7.7}, "plasmonic_quality_−ε1/ε2_at_633_nm": 0.09, "colour_CIELAB": {"L*": 79, "a*": 3, "b*": 4, "C*": 5}, "sunlight_absorbed_by_an_opaque_piece_percent": 41, "daylight_through_a_10_nm_film_percent": 25, "width_of_hyperbolic_range_eV": 0.0, "absorption_of_a_small_sphere_in_water_um2_per_um3": {"400 to 700 nm": 15, "700 to 1350 nm": 3.4}, "mean_interband_ε2_from_800_to_2500_nm": 36}, "ground_state": {"method": "r²SCAN", "program": "dft", "energy_above_hull_meV_per_atom": 80, "magnetic_order": "none"}, "notes_on_the_results": {"notes": ["The free electrons' plasma energy is 3.52 eV (4.0 across c and 2.3 along c). The plasmon is given for light polarised across c, where the crystal conducts best. That polarisation's ε₁ first rises through zero at 0.57 eV, but with an ε₂ of 57 that is too damped to count as a plasmon. The lowest zero that is sharp, or has little loss, is the plasmon at 9.05 eV.", "Up to 8 eV, the mean ε₂ of the transitions between bands has a local peak of 50 at 0.9 eV. For light polarised across c, the ε₂ of the transitions between bands is already over 1 at 0.3 eV, the lowest energy that is looked at, so no onset is given. A clear window, in which it stays under 1 just above the plasmon, is looked for only where the plasmon lies under 5 eV.", "At 633 nm, by axis, ε is −9.4 + 18i across c and 13 + 24i along c. Depending on the polarisation, it reflects 64% across c and 52% along c, a contrast of 12 points.", "The absorption of a small sphere of it in water has no strong, clear peak between 0.5 and 5 eV, but rises to 78 μm² per μm³ by 5 eV. The sphere's plasmon needs ε₁ near −3.5 and a small ε₂.", "From 0.88 eV to 3.04 eV, ε₁ is negative for one polarisation and positive for another, and that is the widest of several such stretches. But to count as hyperbolic it has to be larger in size than ε₂ in both, and no such range is 0.05 eV wide. Within that stretch it comes nearest at 1.88 eV, where ε is −11 + 20i across c and 14 + 25i along c."]}, "run_times": {"this_property": ["r²SCAN single point with independent-particle optics (4 atoms, 800 k-points, 83 bands, k·p interpolation between the k-points): 89 s on 4 vCPUs (Intel Xeon)."]}}